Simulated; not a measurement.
{"formula": "Ga4As3P", "space_group": "P-43m", "property": "band gap", "method": {"name": "HSE06, without phonons or spin–orbit coupling, but for the values that name the coupling", "program": "dft", "known_error": "In our tests on 150 semiconductors to which it gave 1 to 4 eV, HSE06 missed the measured gap by 0.3 eV on average, and was up to about 1 eV too narrow in ionic ones."}, "notes": ["In our tests on 16 gaps under 4 eV, HSE06 with the coupling was 0.2 eV narrower than measured on average, and it can be 1 eV narrower in an ionic crystal."], "values": {"band_gap_eV": 1.67, "gap_type": "direct", "valence_top_at": "Γ", "conduction_bottom_at": "Γ", "least_direct_gap_eV": 1.67, "band_gap_with_spin_orbit_eV": 1.58}, "measured": ["Measured on Ga4As3P (alloy, F-43m): band gap 1.72 eV (film, photoluminescence)."], "structure": {"cell": {"a": 5.611}, "sites": [["Ga", "4e", 0.2457, 0.2457, 0.2457], ["As", "3c", 0, 0.5, 0.5], ["P", "1a", 0, 0, 0]], "relaxed_in": "r²SCAN", "starting_structure": "an ordered model of a disordered alloy, made by putting other elements into a structure from the Materials Project or the Crystallography Open Database and relaxing it with the learned potential PET-OMat"}, "ground_state": {"method": "r²SCAN", "program": "dft", "energy_above_hull_meV_per_atom": 5, "band_gap_eV": 1.28, "magnetic_order": "none"}, "notes_on_the_results": {"notes": ["The gap with spin–orbit coupling is HSE06's, less the 0.09 eV that the coupling takes from the gap in r²SCAN on this structure."]}, "run_times": {"this_property": ["HSE06 single point with band energies (8 atoms, 5×5×5 k-mesh, bands at 2 k-points): 26 s on 16 vCPUs (AMD EPYC).", "r²SCAN+SOC single point with band energies (8 atoms, 54 k-points, with a search for the band edges over many further k-points): 15 s on 16 vCPUs (AMD EPYC).", "Together these used 11 vCPU-minutes.", "Of these, the runs added for a study of the band edges with spin–orbit coupling (methods run: r²SCAN+SOC) used 4.0 vCPU-minutes.", "A calculation may also rest on runs that weren't added for it."]}}